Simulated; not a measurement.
{"formula": "MnTiV2O6", "space_group": "P1", "property": "infrared spectrum", "method": {"name": "r²SCAN+U (U = 1.7 eV on Mn, 1.4 eV on Ti and 1 eV on V), from the harmonic vibrations at Γ and the Born charges, with those charges from Berry phases, and with the electronic permittivity in HSE06", "program": "dft", "known_error": "In our tests of r²SCAN on 200 measured infrared and Raman lines of 41 crystals, half of the frequencies were within 1.6% and nine in ten within 7%, soft ones worst, but no intensity was compared with a measurement; none of those tests was on a magnet."}, "notes": ["In our tests HSE06's electronic permittivity was 5% below the measured one in MnO, and 7 to 25% below PBEsol+U's in four oxides.", "By symmetry, the optical modes are 27A, seen in both Raman and infrared spectra.", "Only a few kinds of bond are examined in naming a mode's motion, so it may also stretch others.", "The lines are at their harmonic, transverse frequencies. Stability away from Γ wasn't calculated. Intensities are areas, averaged over directions and for a mole of the formula as it's written. A relative one has the largest as 100. Only the main shares of the kinetic energy are given.", "The remaining notes are on the crystal's structure and ground state.", "In our tests on oxides, the gap in r²SCAN with a U missed measured ones by 0.5 eV on average, and was about as often too wide as too narrow.", "r²SCAN+U can choose the wrong magnetic order, or give one to a crystal that really has none.", "With a U, an order of the d orbitals can distort a crystal far more than it really does."], "caution": "The crystal's structure or ground state is in some doubt; see the notes after the results.", "values": {"infrared_active_lines": 27, "strongest_line_cm-1": 431, "its_intensity_km_per_mol": 1625, "total_intensity_km_per_mol": 11618, "highest_polar_longitudinal_frequency_cm-1": 747, "lines": [{"frequency_cm-1": 161, "symmetry": "A", "relative_intensity": 3, "raman_active": true, "kinetic_energy": "Mn 70%, V 15%"}, {"frequency_cm-1": 203, "symmetry": "A", "relative_intensity": 2, "raman_active": true, "kinetic_energy": "Mn 66%, O 17%"}, {"frequency_cm-1": 207, "symmetry": "A", "relative_intensity": 11, "raman_active": true, "kinetic_energy": "Mn 61%, O 23%"}, {"frequency_cm-1": 234, "symmetry": "A", "relative_intensity": 19, "raman_active": true, "kinetic_energy": "V 49%, Ti 32%"}, {"frequency_cm-1": 247, "symmetry": "A", "relative_intensity": 9, "raman_active": true, "kinetic_energy": "V 47%, Ti 30%"}, {"frequency_cm-1": 256, "symmetry": "A", "relative_intensity": 15, "raman_active": true, "kinetic_energy": "O 61%, Ti 19%, V 18%"}, {"frequency_cm-1": 273, "symmetry": "A", "relative_intensity": 28, "raman_active": true, "kinetic_energy": "O 46%, V 37%, Ti 16%"}, {"frequency_cm-1": 276, "symmetry": "A", "relative_intensity": 3, "raman_active": true, "kinetic_energy": "O 56%, V 31%"}, {"frequency_cm-1": 311, "symmetry": "A", "relative_intensity": 67, "raman_active": true, "kinetic_energy": "O 50%, V 49%"}, {"frequency_cm-1": 319, "symmetry": "A", "relative_intensity": 19, "raman_active": true, "kinetic_energy": "O 57%, V 36%"}, {"frequency_cm-1": 333, "symmetry": "A", "relative_intensity": 14, "raman_active": true, "kinetic_energy": "V 49%, O 36%", "motion": "stretches V–O"}, {"frequency_cm-1": 334, "symmetry": "A", "relative_intensity": 30, "raman_active": true, "kinetic_energy": "O 64%, V 19%, Ti 16%"}, {"frequency_cm-1": 366, "symmetry": "A", "relative_intensity": 43, "raman_active": true, "kinetic_energy": "O 58%, V 33%"}, {"frequency_cm-1": 388, "symmetry": "A", "relative_intensity": 14, "raman_active": true, "kinetic_energy": "O 93%"}, {"frequency_cm-1": 397, "symmetry": "A", "relative_intensity": 18, "raman_active": true, "kinetic_energy": "O 56%, V 22%, Ti 19%"}, {"frequency_cm-1": 416, "symmetry": "A", "relative_intensity": 64, "raman_active": true, "kinetic_energy": "O 63%, Ti 19%, V 17%"}, {"frequency_cm-1": 431, "symmetry": "A", "relative_intensity": 100, "raman_active": true, "kinetic_energy": "O 82%", "motion": "stretches V–O"}, {"frequency_cm-1": 448, "symmetry": "A", "relative_intensity": 54, "raman_active": true, "kinetic_energy": "O 87%", "motion": "stretches V–O"}, {"frequency_cm-1": 461, "symmetry": "A", "relative_intensity": 52, "raman_active": true, "kinetic_energy": "O 92%", "motion": "stretches V–O"}, {"frequency_cm-1": 468, "symmetry": "A", "relative_intensity": 18, "raman_active": true, "kinetic_energy": "O 84%", "motion": "stretches V–O"}, {"frequency_cm-1": 494, "symmetry": "A", "relative_intensity": 44, "raman_active": true, "kinetic_energy": "O 91%", "motion": "stretches Ti–O and V–O"}, {"frequency_cm-1": 514, "symmetry": "A", "relative_intensity": 31, "raman_active": true, "kinetic_energy": "O 81%", "motion": "stretches Ti–O and V–O"}, {"frequency_cm-1": 516, "symmetry": "A", "relative_intensity": 41, "raman_active": true, "kinetic_energy": "O 90%", "motion": "stretches Ti–O and V–O"}, {"frequency_cm-1": 566, "symmetry": "A", "relative_intensity": 3, "raman_active": true, "kinetic_energy": "O 95%", "motion": "stretches V–O"}, {"frequency_cm-1": 578, "symmetry": "A", "relative_intensity": 5, "raman_active": true, "kinetic_energy": "O 95%", "motion": "stretches V–O"}, {"frequency_cm-1": 620, "symmetry": "A", "relative_intensity": 9, "raman_active": true, "kinetic_energy": "O 98%", "motion": "stretches V–O"}, {"frequency_cm-1": 658, "symmetry": "A", "relative_intensity": 2, "raman_active": true, "kinetic_energy": "O 99%", "motion": "stretches V–O"}]}, "structure": {"cell": {"a": 5.09, "b": 5.098, "c": 5.462, "alpha": 89.73, "beta": 62.58, "gamma": 60.58}, "sites": [["Mn", "1a", 0, 0, 0], ["Ti", "1a", 0.9942, 0.5055, 0.5253], ["V", "1a", 0.5825, 0.707, 0.1324], ["V", "1a", 0.5826, 0.203, 0.6313], ["O", "1a", 0.0756, 0.5893, 0.8379], ["O", "1a", 0.0921, 0.7953, 0.3506], ["O", "1a", 0.4466, 0.1263, 0.3555], ["O", "1a", 0.5, 0.9173, 0.8358], ["O", "1a", 0.7552, 0.329, 0.8288], ["O", "1a", 0.7656, 0.4395, 0.3548]], "relaxed_in": "r²SCAN+U (U = 1.7 eV on Mn, 1.4 eV on Ti and 1 eV on V)", "starting_structure": "a calculated one from the Alexandria database"}, "ground_state": {"method": "r²SCAN+U", "program": "dft", "energy_above_hull_meV_per_atom": 29, "magnetic_order": "ferrimagnetic"}, "notes_on_the_results": {"notes": ["The Born charges, as means over directions and each element's atoms, are 2.53 for Mn, 5.41 for Ti, 3.60 for V and −2.53 for O. A line's dipole needn't follow from the mean Born charges, since their principal values run from 2.27 to 4.83 for V and from −4.09 to −1.34 for O.", "The remaining notes are on the crystal's structure and ground state.", "The crystal's relaxation began in space group R3 with 10 atoms in the primitive cell, and didn't keep that symmetry."]}, "run_times": {"this_property": ["r²SCAN+U finite-difference Γ-point phonons with their ground state (10 atoms, 6×6×6 k-mesh, spin-polarised): 19 min on 16 vCPUs (Intel Xeon).", "r²SCAN+U single point with Berry-phase polarisation, 61 runs (10 atoms, 448 k-points, spin-polarised): 28 to 82 s each on 16 vCPUs, summing to 55 min.", "HSE06 single point (10 atoms, 100 k-points, spin-polarised): 8.9 min on 16 vCPUs (Intel Xeon).", "HSE06 DFPT permittivity and Born charges with their ground state (10 atoms, 100 k-points, further k-points of its own for the field's response, spin-polarised): 8.1 min on 32 vCPUs (Intel Xeon).", "Together these used 26 vCPU-hours."]}}